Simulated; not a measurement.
{"material": "Re₂P on 4H-SiC(0001)", "family": "contacts to silicon carbide", "design": {"semiconductor": "4H-SiC", "face": "(0001)", "contact": "Re2P"}, "name": "Re₂P on 4H-SiC(0001)", "semiconductor": "4H-SiC", "semiconductor_face": "(0001)", "contact": "Re2P", "contact_structure": "relaxed from COD 9009204", "contact_space_group": "Pnma", "spin": "none, so any magnetic order is left out", "terminating_element": null, "segregated_element": null, "method": "Periodic cells of alternating semiconductor and contact, each with two interfaces and its own orientation of the contact, which takes the strain. The learned potential PET-MAD chose each cell's endings and arrangement. Our DFT code then relaxed all but the semiconductor's middle in r²SCAN (PAW, 480 eV). A barrier joins r²SCAN's Fermi level to the bulk's HSE06 band edges through the electrostatic potential in that middle, with spin–orbit coupling in the valence edge. It is the named face's, and the interface energy is the mean of that face's and the opposite one's. The interface energy is against the bulk semiconductor and the strained contact, whose strain energy is the learned potential's, at the chemical potentials given, which are in the middle of any range that is left free, and against the pure element for any added atoms. That with no reservoir has each cell at the potentials that favour it least, of those that the two crystals allow. A relaxation has settled once its forces are under 0.12 eV/Å and the next step promises under 0.03 eV, or once they are under 0.35 eV/Å and two steps have gained under 0.03 eV.", "check_against_measurements": {"summary": "This method failed its comparison with measurements on such contacts. Against 8 published barriers of cleanly laid or reacted contacts on bare 6H-SiC, it was 0.39 eV off (root mean square), and 0.18 eV too high on average. Seven more, on oxygen-covered 3C-SiC, were 0.71 eV too low. Over all 15, the difference between two contacts was 0.51 eV off, which is worse than the 0.41 eV of predicting none, and had the right sign in only 12 of 23 pairs that differ by 0.2 eV or more. Most compounds, and interface energies, are unchecked. The calculated gaps are 0.11 to 0.14 eV under the measured ones in Hara's thesis (Kyoto University). So these values are this method's, and aren't known to be a real contact's.", "properties": {}}, "notes": ["with one cell, the barrier is that of the arrangement found, and another search could give a different one", "on this polar face the barrier is rough, as the potential's slope in the semiconductor's middle is followed in a straight line to the face", "every interface is clean and at 0 K; the search lets the outer 3 to 4 Å of each crystal mix, which for a reactive metal can take up most or all of the contact, as that may be only 11 Å thick", "the search is short and can miss the lowest arrangement, and the barriers have no image lowering or band bending", "the k-mesh is shifted to leave out the zone's centre, so states at a band's very edge aren't sampled; a negative barrier means that the Fermi level lies in the band, and its size is rough", "VASP supplied the band edges' small steps from the k-mesh to the true extrema, and the spin–orbit shift", "the search could add or remove outer atoms, so the element that meets the contact needn't be the one that usually ends this face"], "caution": "Some of these results are doubtful; see the notes after them.", "electron_barrier_eV": 0.03, "hole_barrier_eV": 3.11, "hse06_band_gap_eV": 3.14, "interface_energy_J_per_m2": 1.73, "interface_energy_with_no_reservoir_J_per_m2": 2.41, "values_are": "means over the cells", "cells_without_a_result": 0, "barrier_standard_error_eV": 0.27, "barrier_standard_error_is": "from the 0.27 eV by which such a contact's cells usually scatter", "chemical_potentials_against_the_elements_eV": {"Si": -0.36, "C": -0.36, "Re": -0.23, "P": -0.46}, "cells": [{"contact_face": "(001)", "contact_strains_percent": [4.4, -3.6], "area_angstrom2": 32.8, "formula": "C32P12Re18Si36", "electron_barrier_eV": 0.03, "hole_barrier_eV": 3.11, "interface_energy_J_per_m2": 1.73, "rough_electron_barrier_at_the_opposite_face_eV": 1.85, "k_mesh": [6, 6, 1], "largest_force_eV_per_angstrom": 0.053, "relaxation_settled": true, "thickest_mixed_layer_angstrom": 0.0, "contact_atoms": 30, "contact_atoms_over_3.6_angstrom_from_the_semiconductors": 20, "structure_from_the_learned_potential": {"lattice_angstrom": [[6.152, 0.0, 0.0], [-3.076, 5.327, 0.0], [1.545, 0.317, 35.32]], "species": ["P", "P", "Re", "Re", "Re", "Re", "P", "P", "Re", "Re", "Si", "Si", "Si", "Si", "C", "C", "C", "C", "Si", "Si", "Si", "Si", "C", "C", "C", "C", "Si", "Si", "Si", "Si", "C", "C", "C", "C", "Si", "Si", "Si", "Si", "C", "C", "C", "C", "Si", "Si", "Si", "Si", "C", "C", "C", "C", "Si", "Si", "Si", "Si", "C", "C", "C", "C", "Si", "Si", "Si", "Si", "C", "C", "C", "C", "Si", "Si", "Si", "Si", "C", "C", "C", "C", "Si", "Si", "Si", "Si", "P", "P", "P", "P", "Re", "Re", "Re", "Re", "P", "P", "Re", "Re", "Re", "Re", "P", "P", "Re", "Re", "Re", "Re"], "cartesian_positions_angstrom": [[-0.005, 2.714, -14.503], [3.071, 2.714, -14.503], [3.071, 0.406, -14.155], [-0.003, 0.406, -14.155], [-1.541, 3.946, -12.906], [1.535, 3.946, -12.906], [4.609, 1.59, -12.458], [1.533, 1.591, -12.457], [-0.006, 0.18, -11.344], [3.069, 0.18, -11.344], [-1.537, 4.141, -9.792], [1.539, 4.141, -9.792], [-0.0, 2.032, -9.719], [3.076, 2.032, -9.719], [-1.539, 4.429, -7.89], [1.537, 4.429, -7.89], [3.075, 1.781, -7.854], [-0.0, 1.781, -7.854], [1.538, 0.876, -7.273], [4.613, 0.876, -7.273], [3.075, 3.558, -7.232], [-0.001, 3.558, -7.232], [0.0, 3.554, -5.342], [1.538, 0.884, -5.362], [3.076, 3.554, -5.342], [4.614, 0.884, -5.362], [1.538, 4.441, -4.722], [3.076, 1.773, -4.731], [-1.538, 4.441, -4.722], [0.0, 1.773, -4.731], [1.538, 4.44, -2.836], [3.076, 1.776, -2.836], [-1.538, 4.44, -2.836], [0.0, 1.776, -2.836], [0.0, 0.0, -2.205], [-1.538, 2.664, -2.205], [3.076, 0.0, -2.205], [1.538, 2.664, -2.205], [0.0, 0.0, -0.312], [-1.538, 2.664, -0.312], [3.076, 0.0, -0.312], [1.538, 2.664, -0.312], [1.538, 4.44, 0.312], [3.076, 1.776, 0.312], [-1.538, 4.44, 0.312], [0.0, 1.776, 0.312], [1.538, 4.44, 2.199], [3.076, 1.776, 2.199], [-1.538, 4.44, 2.199], [0.0, 1.776, 2.199], [0.0, 3.552, 2.83], [1.538, 0.888, 2.83], [3.076, 3.552, 2.83], [4.614, 0.888, 2.83], [0.001, 3.554, 4.732], [1.539, 0.888, 4.734], [3.077, 3.552, 4.737], [4.615, 0.888, 4.734], [1.538, 4.44, 5.346], [3.077, 1.775, 5.341], [-1.536, 4.44, 5.346], [0.001, 1.779, 5.335], [0.0, 1.784, 7.233], [3.076, 1.775, 7.247], [1.538, 4.44, 7.261], [-1.538, 4.44, 7.261], [0.0, 0.02, 7.85], [4.615, 2.653, 7.858], [1.538, 2.653, 7.858], [3.076, 0.01, 7.866], [-0.001, 0.036, 9.761], [4.612, 2.644, 9.779], [1.538, 2.645, 9.779], [3.074, 0.02, 9.811], [-1.541, 4.43, 10.299], [1.54, 4.431, 10.298], [3.075, 1.795, 10.456], [-0.0, 1.807, 10.454], [1.977, 4.359, 12.45], [-1.97, 4.358, 12.452], [3.08, 1.809, 12.87], [0.005, 2.003, 12.879], [4.65, 0.612, 14.032], [1.51, 0.612, 14.033], [1.56, 3.203, 14.529], [-1.554, 3.203, 14.531], [0.003, 4.564, 15.666], [3.078, 4.559, 15.74], [0.003, 1.557, 16.115], [3.078, 1.552, 16.121], [1.537, 3.406, 17.397], [-1.535, 3.406, 17.397], [1.54, 0.364, 17.795], [4.612, 0.364, 17.795], [0.001, 1.676, 18.899], [3.077, 1.682, 18.897], [0.002, 4.331, 19.654], [3.078, 4.332, 19.657]]}, "structure_relaxed_in_r2scan": {"lattice_angstrom": [[6.152, 0.0, 0.0], [-3.076, 5.327, 0.0], [1.546, 0.358, 35.261]], "species": ["P", "P", "Re", "Re", "Re", "Re", "P", "P", "Re", "Re", "Si", "Si", "Si", "Si", "C", "C", "C", "C", "Si", "Si", "Si", "Si", "C", "C", "C", "C", "Si", "Si", "Si", "Si", "C", "C", "C", "C", "Si", "Si", "Si", "Si", "C", "C", "C", "C", "Si", "Si", "Si", "Si", "C", "C", "C", "C", "Si", "Si", "Si", "Si", "C", "C", "C", "C", "Si", "Si", "Si", "Si", "C", "C", "C", "C", "Si", "Si", "Si", "Si", "C", "C", "C", "C", "Si", "Si", "Si", "Si", "P", "P", "P", "P", "Re", "Re", "Re", "Re", "P", "P", "Re", "Re", "Re", "Re", "P", "P", "Re", "Re", "Re", "Re"], "cartesian_positions_angstrom": [[-0.006, 2.734, -14.455], [3.072, 2.735, -14.457], [3.073, 0.417, -14.128], [-0.006, 0.416, -14.127], [-1.541, 3.963, -12.902], [1.534, 3.961, -12.9], [4.608, 1.584, -12.476], [1.532, 1.583, -12.474], [-0.005, 0.181, -11.334], [3.072, 0.18, -11.334], [-1.543, 4.142, -9.804], [1.532, 4.139, -9.804], [0.004, 2.009, -9.716], [3.081, 2.01, -9.716], [-1.538, 4.422, -7.887], [1.537, 4.421, -7.887], [3.077, 1.791, -7.85], [0.001, 1.791, -7.85], [1.539, 0.874, -7.28], [4.614, 0.874, -7.28], [3.076, 3.562, -7.223], [-0.0, 3.562, -7.223], [-0.0, 3.556, -5.332], [1.538, 0.884, -5.362], [3.076, 3.556, -5.332], [4.614, 0.884, -5.362], [1.538, 4.443, -4.726], [3.076, 1.772, -4.738], [-1.538, 4.443, -4.726], [0.0, 1.772, -4.738], [1.538, 4.44, -2.836], [3.076, 1.776, -2.836], [-1.538, 4.44, -2.836], [0.0, 1.776, -2.836], [0.0, 0.0, -2.205], [-1.538, 2.664, -2.205], [3.076, 0.0, -2.205], [1.538, 2.664, -2.205], [0.0, 0.0, -0.312], [-1.538, 2.664, -0.312], [3.076, 0.0, -0.312], [1.538, 2.664, -0.312], [1.538, 4.44, 0.312], [3.076, 1.776, 0.312], [-1.538, 4.44, 0.312], [0.0, 1.776, 0.312], [1.538, 4.44, 2.199], [3.076, 1.776, 2.199], [-1.538, 4.44, 2.199], [0.0, 1.776, 2.199], [0.0, 3.552, 2.83], [1.538, 0.888, 2.83], [3.076, 3.552, 2.83], [4.614, 0.888, 2.83], [0.0, 3.553, 4.733], [1.538, 0.886, 4.731], [3.076, 3.551, 4.736], [4.614, 0.886, 4.731], [1.538, 4.439, 5.351], [3.076, 1.773, 5.343], [-1.537, 4.439, 5.351], [0.0, 1.776, 5.339], [0.0, 1.778, 7.228], [3.076, 1.77, 7.238], [1.538, 4.438, 7.257], [-1.538, 4.438, 7.257], [0.0, 0.017, 7.864], [4.613, 2.649, 7.861], [1.538, 2.649, 7.861], [3.076, 0.004, 7.873], [-0.0, 0.03, 9.77], [4.611, 2.642, 9.759], [1.54, 2.643, 9.76], [3.076, 0.004, 9.803], [-1.544, 4.418, 10.319], [1.544, 4.418, 10.319], [3.076, 1.788, 10.442], [0.0, 1.809, 10.451], [1.958, 4.312, 12.465], [-1.958, 4.312, 12.465], [3.075, 1.775, 12.799], [-0.001, 2.015, 12.822], [4.662, 0.632, 13.973], [1.486, 0.632, 13.973], [1.547, 3.209, 14.56], [-1.553, 3.207, 14.561], [-0.002, 4.566, 15.687], [3.074, 4.585, 15.72], [-0.004, 1.568, 16.092], [3.073, 1.549, 16.083], [1.55, 3.436, 17.388], [-1.549, 3.435, 17.387], [1.544, 0.387, 17.79], [4.612, 0.389, 17.791], [0.006, 1.728, 18.87], [3.078, 1.733, 18.87], [0.004, 4.372, 19.598], [3.077, 4.375, 19.602]]}}], "notes_on_the_results": {"notes": ["at electron barriers under 0.06 eV the Fermi level is inside r²SCAN's own conduction band, whose electrons may hold the barrier up", "the search could add or remove atoms at the chemical potentials given, as if from a reservoir, and the interface energy includes what that gained; had the two crystals been their only source, with pure elements left over, the same cells would give 2.41 J/m², or less if those elements reacted in turn"]}, "run_times": ["structure search with the learned potential PET-MAD (98 atoms): 541 s on 16 vCPUs (Intel Xeon).", "r²SCAN relaxation in our DFT code (98 atoms): 201 s on 16 vCPUs (Intel Xeon).", "r²SCAN single point in our DFT code (98 atoms): 341 s on 16 vCPUs (Intel Xeon)."]}